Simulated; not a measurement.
{"formula": "BaZnIn6", "space_group": "P4/mmm", "property": "relaxed structure and formation energy", "method": {"name": "r²SCAN", "program": "dft", "known_error": "On alloys and other crystals with few anions or none in our tests, it missed measured formation enthalpies by 0.05 eV per atom and volumes by 1.5% on average. Its competing phases and elements may have used any of our builds. Put on one zero, their energies agreed within 0.13 meV per atom in nine of ten, but about one magnetic run in fifty ended in another state."}, "notes": ["A learned potential took the relaxation's first steps, and DFT finished it. No distortion of lower symmetry was looked for, except any that an order of spins or orbitals brings, so the crystal may be unstable against one.", "The hull is built from a list of measured and predicted phases of these elements, in the same method. Most of those were relaxed by a learned potential and then loosely by DFT, which in a few left the potential's cell as it was.", "The states at the Fermi level are averaged over about 0.1 eV.", "A label such as In1 counts that element's sites, in the structure's order.", "The formation energy is relative to bcc Ba, hcp Zn and tetragonal In.", "Our list of phases has no other structure of this formula, so none was compared."], "structure": {"cell": {"a": 5.027, "c": 8.759}, "sites": [["Ba", "1a", 0, 0, 0], ["Zn", "1b", 0, 0, 0.5], ["In", "2h", 0.5, 0.5, 0.1598], ["In", "4i", 0, 0.5, 0.3327]], "relaxed_in": "r²SCAN", "before_relaxation": {"source": "a calculated one from the Alexandria database", "space_group": "P4/mmm", "cell": {"a": 5.074, "c": 8.878}, "sites": [["Ba", "1a", 0, 0, 0], ["Zn", "1b", 0, 0, 0.5], ["In", "2h", 0.5, 0.5, 0.1587], ["In", "4i", 0, 0.5, 0.3327]]}}, "values": {"formation_energy_eV_per_atom": -0.322, "energy_above_hull_meV_per_atom": 7, "cohesive_energy_eV_per_atom": 2.56, "band_gap_eV": 0.0, "states_at_fermi_level_per_eV_per_atom": 0.28, "unenhanced_sommerfeld_coefficient_mJ_per_K2_per_mol_of_atoms": 0.67, "density_g_per_cm3": 6.69, "volume_Å3_per_atom": 27.66, "magnetic_order": "none", "dimensions_of_bonding": 3, "is_polar": false, "nearest_neighbours_Å": {"In–In": 2.8, "Zn–In": 2.91, "Ba–In": 3.82}, "neighbours": {"Ba": "16 In (8 at 3.82 and 8 at 3.85 Å)", "Zn": "8 In at 2.91 Å [cube]", "In1": "5 In (1 at 2.80 and 4 at 2.93 Å) and 4 Ba at 3.82 Å", "In2": "2 Zn at 2.91 Å, 7 In (3 at 2.93 and 4 at 3.55 Å) and 2 Ba at 3.85 Å"}, "lowest_mixture_of_other_formulas": [{"formula": "BaIn7", "space_group": "P4/mmm", "share_of_atoms": 0.769, "formation_energy_eV_per_atom": -0.326, "structure_is_by_analogy": true}, {"formula": "BaZn13", "space_group": "Fm-3c", "share_of_atoms": 0.135, "formation_energy_eV_per_atom": -0.216, "structure_is_from": "the Materials Project"}, {"formula": "BaIn4", "space_group": "I4/mmm", "share_of_atoms": 0.096, "formation_energy_eV_per_atom": -0.513, "structure_is_from": "the Materials Project"}], "energy_above_that_mixture_meV_per_atom": 7}, "notes_on_the_results": {"notes": ["The relaxed crystal is itself among the listed phases, one from Alexandria.", "No moments survive from a start with parallel spins.", "Its electrons could fill whole bands, but these overlap the next by at least 1.07 eV."]}, "run_times": {"relaxation_and_ground_state": ["The learned potential PET-MAD, first guess at the structure, which DFT may not use (8 atoms): 11 s on 4 vCPUs (AMD EPYC).", "r²SCAN single point, 4 runs (8 atoms): from 6 s (150 k-points, light settings) to 13 s (150 k-points, spin-polarised, light settings) on 4 vCPUs (AMD EPYC), summing to 40 s.", "r²SCAN relaxation (8 atoms, 192 k-points, 4 steps): 14 s on 4 vCPUs (AMD EPYC).", "r²SCAN single point with band energies (8 atoms, 192 k-points, bands at 123 k-points): 6 s on 16 vCPUs (AMD EPYC).", "Together these used 5.9 vCPU-minutes."]}}